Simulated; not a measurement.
{"formula": "NdYCl3", "space_group": "C2/m", "property": "effective masses", "method": {"name": "r²SCAN+rVV10 without spin–orbit coupling or phonons, as the bare bands' conductivity masses, averaged over each edge's carriers at 300 K", "program": "Our DFT code and BoltzTraP2 26.3.1", "known_error": "We have no test with 4f electrons in the core, and in our tests against HSE06 with spin–orbit coupling, r²SCAN's mean masses were 8% off for the electrons of 12 semiconductors and 13% off for the holes of nine, which were mostly too light."}, "notes": ["A carrier's mass is the harmonic mean over directions.", "The distance to the next band is the least at one k-point, among the states within 0.1 eV of the edge.", "Real 4f levels, which are left out, can lie within the gap, and then take the place of a band edge.", "Coordinates of k are in the reciprocal axes of the conventional cell.", "The remaining notes are on the crystal's structure and ground state.", "Nd is calculated as trivalent, with its 4f electrons held in the core, so their moment and levels are left out. Its PAW file is pslibrary's, regenerated with an added f projector that was set by agreement with VASP.", "Nd is really divalent in salts such as its diiodide, but is held trivalent here. This crystal's salt-forming anions can't take three electrons from each Nd, so it may really hold Nd²⁺, with another gap, volume and energy, or lie above a mixture that does."], "caution": "Some of these results are doubtful; see the notes after them.", "values": {"electron_mass_mₑ": 1.8, "electron_masses_by_direction_mₑ": {"along b": 1.0, "at 6° from c": 1.7, "at 6° from the normal to the bc plane": 11}, "electron_density_of_states_mass_mₑ": 4.4, "effective_density_of_conduction_states_at_300_K_per_cm3": 2.3e+20, "conduction_bottom_at": "near k = (0.69, 0.41, 0.05)", "distance_to_the_next_conduction_band_eV": 0.05, "hole_mass_mₑ": 2.3, "hole_masses_by_direction_mₑ": {"along b": 1.4, "along a": 1.8, "normal to the ab plane": 45}, "hole_density_of_states_mass_mₑ": 5.4, "effective_density_of_valence_states_at_300_K_per_cm3": 3.1e+20, "valence_top_at": "near k = (0, 0.31, 0.5)", "distance_to_the_next_valence_band_eV": 0.16}, "structure": {"cell": {"a": 15.147, "b": 3.886, "c": 10.319, "beta": 117.29}, "sites": [["Nd", "4i", 0.1392, 0, 0.2944], ["Y", "4i", 0.4096, 0, 0.0517], ["Cl", "4i", 0.0556, 0, 0.7428], ["Cl", "4i", 0.229, 0, 0.1121], ["Cl", "4i", 0.3473, 0, 0.4864]], "relaxed_in": "r²SCAN+rVV10", "starting_structure": "a calculated one from the Alexandria database"}, "ground_state": {"method": "r²SCAN+rVV10", "program": "our DFT code", "energy_above_hull_meV_per_atom": 3, "magnetic_order_without_4f_moments": "none"}, "notes_on_the_results": {"notes": ["HSE06 puts the valence top near k = (0, 0.22, 0), so the holes' masses may differ from these."]}, "run_times": {"this_property": ["Our DFT code, r²SCAN+rVV10 single point with band energies, 5 runs (10 atoms, 96 k-points): from 10 s (bands at 265 k-points) to 29 s (bands at 320 k-points) on 16 vCPUs (Intel Xeon), summing to 88 s.", "Our DFT code, r²SCAN+rVV10 single point with band energies (10 atoms, 96 k-points, bands at 2 k-points): 21 s on 4 vCPUs (Intel Xeon).", "BoltzTraP2, band interpolation and Boltzmann transport (10 atoms, 4 bands, 577 irreducible k-points): 9 s on 4 vCPUs (AMD EPYC).", "Together these used 25 vCPU-minutes."]}}